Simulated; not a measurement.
{"property": "migration barrier of a dopant or an impurity", "host": "GaSb", "host_structure": "zinc-blende", "guest": "Au", "defect": "interstitial Au", "charge": -1, "unpaired_electrons": 0, "choice_of_charge": "A rough first look in r²SCAN tried the charges +1, 0 and −1. This one was taken as the lowest of those over part of the gap. It needn't be the stable one at a given Fermi level.", "definition": "The highest point of the lowest path that was found on which the guest can travel without end in at least one direction, counted from the defect's lowest form (a form is a relaxed local minimum), at a fixed charge and spin. As for diffusion in equilibrium, the path needn't pass through that form, though a guest that starts there has to get out of it first. The guest may take a host atom's site while that atom stays beside it (within 3.3 Å for the lowest form, unless the path has a lower one, and about 4.7 Å on the way, or 0.3 Å more in the larger cell). It leaves out the energy to form the defect, and any trapping at others.", "method": "Plane-wave PAW DFT in our DFT code, on the host's r²SCAN lattice, with the supercell fixed and all atoms free. Forms were relaxed from many starts and joined by climbing-image elastic bands, in r²SCAN at 420 eV, in 64 sites with 2×2×2 k-points. The search then went on from its low forms and hops in 128 sites with one mean-value k-point. In all it took 112 relaxations and 79 bands in r²SCAN. r²SCAN's barrier is from single points on the deciding structures, at 520 eV with 2×2×2 k-points. HSE06's adds to each of those the change from r²SCAN to HSE06 in the 64-site cell, where both relaxed the forms and the bands. HSE06 had no search of its own. The barrier has no spin polarisation. Single points at 420 eV, with the searches' k-points, then tested the lowest form and the highest saddle against r²SCAN's triplet and, if that lay under 2.5 eV above, against a start with opposite spins. Warnings about magnetism can come from those. A charged cell has a uniform background, and no correction, which would nearly cancel in a barrier. There is no zero-point, thermal, spin–orbit or added dispersion term.", "known_errors": "Against measured barriers of interstitials, r²SCAN missed 13 in covalent semiconductors, mostly silicon, by 0.11 eV on average (at worst 0.75 too low); 5 of H, Li and He in TiO₂, SnO₂ and In₂O₃ by 0.42 eV on average (at worst 1.15 too low); and 10 loosely measured ones, most in nitrides, by 0.43 eV on average (at worst 1.15 too low). HSE06 did about as well. None was of a halogen or in HfO₂, ZrO₂ or Al₂O₃, and a measured barrier can include trapping or be along a harder direction. The search can miss a lower form or path. A second one, with other random starts and twice the effort, moved 3 of 97 barriers by over 0.1 eV. VASP, on the same structures, came within 0.02 eV of 18 r²SCAN barriers of closed-shell defects in hosts with a gap, on average, and 0.11 at worst.", "doubts": ["Some of these results are doubtful; see the notes after them."], "migration_barrier_eV": {"r2SCAN": null, "HSE06": null}, "why_null": {"r2SCAN": "In r²SCAN, at the saddle, electrons have spread into the host's conduction band, so the defect doesn't hold this charge there.", "HSE06": "In r²SCAN, at the saddle, electrons have spread into the host's conduction band, so the defect doesn't hold this charge there."}, "path": {"about": "Structures and energies here are r²SCAN's as relaxed, before the final single points, and energies count from form A. A letter stands for all of a form's copies by symmetry, and a hop may be taken either way. Up to five of the lowest forms are listed, with those on the path. Other atoms than those named may lie well off their sites.", "forms": {"A": {"r2SCAN_energy_eV": 0.0, "is": "Au on a site of Ga, with a displaced Ga atom 2.5 Å from it. Nearest to the guest are 1 Ga at 2.53 Å and 4 Sb at 2.60 to 2.76 Å."}, "B": {"r2SCAN_energy_eV": 0.43, "is": "Au on a site of Ga, with a displaced Ga atom 2.6 Å from it. Nearest to the guest are 1 Ga at 2.62 Å and 4 Sb at 2.67 to 2.74 Å."}, "C": {"r2SCAN_energy_eV": 0.55, "is": "Au between the sites. Nearest to the guest are 4 Ga at 2.65 to 2.66 Å and 6 Sb at 3.09 to 3.19 Å."}, "D": {"r2SCAN_energy_eV": 0.86, "is": "Au between the sites. Nearest to the guest are 3 Ga at 2.76 to 2.82 Å, 4 Sb at 2.78 to 2.92 Å and 3 Ga at 3.31 to 3.32 Å."}, "E": {"r2SCAN_energy_eV": 1.05, "is": "Au between the sites, with a displaced Sb atom 2.6 Å from it. Nearest to the guest are 1 Ga at 2.42 Å, 1 Sb at 2.64 Å and 2 Ga at 2.69 to 2.71 Å."}}, "hops": [{"hop": 1, "between": ["C", "D"], "largest_moves": "Au by 2.8 Å", "r2SCAN_energies_along_it_eV": [0.56, 0.59, 0.87, 1.12, 0.96, 0.88, 0.88, 0.89], "is_the_highest": true}], "a_sequence_of_hops_that_repeats": [1, 1], "at_the_highest_saddle": "Nearest to the guest are 3 Ga at 2.60 to 2.62 Å and 3 Sb at 2.75 to 2.79 Å.", "r2SCAN_top_of_the_lowest_path_found_that_passes_through_A_as_relaxed_eV": 1.13}, "r2SCAN_as_relaxed_by_sites_in_the_supercell_eV": {"64": 0.71, "128": 0.98}, "structures": {"about": "The cells are the host's r²SCAN ones. The atoms are those within 4.5 Å of the guest, in Å from it, as r²SCAN relaxed them. The saddle needn't lie beside the lowest form.", "space_group": "F-43m (216)", "conventional_cell_ang": [[6.132, 0.0, 0.0], [0.0, 6.132, 0.0], [0.0, 0.0, 6.132]], "supercell_ang": [[0.0, 12.265, 12.265], [12.265, 0.0, 12.265], [12.265, 12.265, 0.0]], "lowest_form": ["Au 0.00 0.00 0.00", "Ga -1.47 -1.45 1.46", "Sb 1.51 1.50 -1.49", "Sb 1.51 -1.62 1.63", "Sb -1.63 -1.63 -1.50", "Sb -1.62 1.51 1.64", "Ga -0.06 2.98 -2.97", "Ga 2.99 -0.06 -2.98", "Ga 2.98 2.99 0.06", "Ga -3.18 -0.11 -2.97", "Ga 2.98 -3.18 0.11", "Ga -3.18 2.98 0.12", "Ga 2.98 -0.10 3.19", "Ga -0.10 -3.19 -2.98", "Ga -0.11 2.99 3.19", "Ga -0.06 -3.16 3.17", "Ga -3.18 -3.17 0.07", "Ga -3.18 -0.06 3.18"], "highest_saddle": ["Au 0.00 0.00 0.00", "Ga 0.73 -0.71 2.40", "Ga 0.73 2.40 -0.71", "Ga -2.41 -0.72 -0.72", "Sb -0.93 0.97 -2.40", "Sb -0.94 -2.40 0.97", "Sb 2.42 0.98 0.98", "Sb 2.15 -2.11 -2.11", "Ga 0.66 -3.76 -0.65", "Ga 0.66 -0.65 -3.77", "Ga 3.78 -0.62 -0.62", "Sb -3.89 0.84 0.84", "Sb -0.81 0.84 3.91", "Sb -0.81 3.91 0.84", "Ga -2.35 2.36 2.36"]}, "notes_on_the_results": {"doubts": ["The lowest form's or the saddle's largest moves, in the smaller cell and then in HSE06, add up to over 0.8 Å, so HSE06's value is less sure."]}, "warnings_in_any_run_including_those_set_aside": {"cutoff_below_recommended": "The cutoff of 420 eV is below the recommended 500 eV.", "lost_moment": "An atom or the cell lost its initial magnetic moment.", "neb_end_point": "The first end point is at least 0.516 eV higher than another geometry on the same side of the energy maximum, so the barrier from this end point is underestimated.", "barrier_in_doubt": "The path is highest at an end point, so it has no barrier, to the accuracy of force_tolerance.", "gap_may_close": "The band gap may be spurious or overestimated because this calculation uses exact exchange with too few k-points."}, "run_times": ["a first look at one charge, with several r²SCAN relaxations side by side, in our DFT code (65 atoms): 1,609 s on 16 vCPUs (AMD EPYC).", "a stretch of the search, which is many r²SCAN relaxations and elastic bands, in our DFT code, 10 runs (65 to 129 atoms): 2,732 to 7,350 s each on 16 vCPUs (AMD EPYC).", "r²SCAN single point, in our DFT code, 2 runs (65 atoms): 70 to 79 s each on 16 vCPUs (AMD EPYC).", "r²SCAN single point, at the higher cutoff and on the finer mesh, in our DFT code, 4 runs (129 atoms): 261 to 287 s each on 16 vCPUs (AMD EPYC).", "relaxations in r²SCAN and then in HSE06, in our DFT code (65 atoms): 483 s on 16 vCPUs (AMD EPYC).", "elastic bands in r²SCAN and then in HSE06, with their ends' relaxations, in our DFT code, 3 runs (65 atoms): 1,118 to 1,406 s each on 32 vCPUs (AMD EPYC).", "HSE06 single point, in our DFT code (65 atoms): 452 s on 16 vCPUs (AMD EPYC).", "r²SCAN single points that test a closed shell against spin-polarised states, in our DFT code (129 atoms): 623 s on 16 vCPUs (AMD EPYC).", "r²SCAN and HSE06 single points that test a closed shell against spin-polarised states, in our DFT code, 2 runs (65 atoms): 2,474 to 3,184 s each on 16 vCPUs (AMD EPYC)."]}